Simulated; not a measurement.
{"formula": "YRu2Ge2", "space_group": "I4/mmm", "property": "vacancy", "of": {"defect": "Y vacancy", "charge": 0}, "method": {"name": "r²SCAN supercell, relaxed in a fixed cell", "program": "dft", "known_error": "In 25 pure metals the vacancy's energy was 0.3 eV from the measured one on average and up to 1.1 eV off; no alloy or metallic compound was checked, and of magnetic compounds only two oxides, whose O vacancies were 0.3 and 0.9 eV too high."}, "notes": ["It is in a supercell of 50 atoms that repeats every 9.5 Å.", "In the compound the chemical potential of Y is at most its element's, and wherever it is lower, the vacancy costs less by as much."], "structure": {"cell": {"a": 4.242, "c": 9.803}, "sites": [["Y", "2a", 0, 0, 0], ["Ru", "4d", 0, 0.5, 0.25], ["Ge", "4e", 0, 0, 0.3687]], "relaxed_in": "r²SCAN", "starting_structure": "a measured one from the Crystallography Open Database"}, "values": {"formation_energy_with_its_atom_put_in_its_element_eV": 4.77, "the_same_with_no_atom_moved_eV": 4.82, "element_as": "hcp Y (space group P6_3/mmc, ferromagnetic in r²SCAN, unlike the real metal; the moments lower that metal by about 40 meV per Y atom)", "change_of_net_moment_muB": 0.0}, "ground_state": {"method": "r²SCAN", "program": "dft", "energy_above_hull_meV_per_atom": 0, "magnetic_order": "none"}, "notes_on_the_results": {"notes": ["Relaxing moves the nearest atoms: 8 Ru by 0.01 Å outwards; 10 Ge by 0.01 Å inwards on average.", "A learned potential (PET-OMat) gave DFT its first guess, and found no other low minimum by pushing the atoms around this vacancy."]}, "run_times": {"this_property": ["The learned potential PET-OMat, relaxations of a supercell with a vacancy (49 atoms, 1 defect position): 28 s on 16 vCPUs (AMD EPYC).", "r²SCAN relaxation in a fixed cell, 2 runs (18 k-points, 4 steps): 28 s (49 atoms) and 28 s (50 atoms) on 16 vCPUs (AMD EPYC).", "r²SCAN single point, 4 runs (49 atoms): from 19 s (18 k-points) to 2.0 min (180 k-points) on 16 vCPUs (AMD EPYC), summing to 4.0 min.", "r²SCAN single point, 2 runs (5 atoms): 10 s (180 k-points) and 42 s (1,800 k-points) on 4 vCPUs (AMD EPYC).", "Together these used 89 vCPU-minutes.", "Its runs, timed or not, include those on the perfect crystal, but not any shared ones behind its element's energy."]}}